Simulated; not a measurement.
{"formula": "C18H32Cl2N12O4Zn", "space_group": "P-1", "property": "spin–orbit splittings at the band edges", "method": {"name": "r²SCAN with spin–orbit coupling", "program": "dft", "known_error": "In our tests on 11 semiconductors with no atom heavier than tellurium, r²SCAN's split-off energies were typically 5% under the measured ones (in Carrier and Wei, arXiv:cond-mat/0403409), while its gaps are usually too narrow, and its spin splittings have had only one test against measurement (Sakano et al., arXiv:1205.3005)."}, "notes": ["The bands, and so the gap, were made self-consistent with spin–orbit coupling, with no atom moved.", "The crystal has an inversion, which with time reversal keeps every level twofold, so no band's spins are split.", "Coordinates of k are in the reciprocal axes of the conventional cell.", "The remaining notes are on the crystal's structure and ground state.", "In a crystal of molecules, the gap in r²SCAN+rVV10 was typically 35 to 45% narrower than by G₀W₀ in our tests."], "caution": "The crystal's structure or ground state is in some doubt; see the notes after the results.", "structure": {"cell": {"a": 8.439, "b": 8.301, "c": 10.727, "alpha": 71.99, "beta": 80.18, "gamma": 67.61}, "sites": [["Zn", "1a", 0, 0, 0], ["C", "2i", 0.1082, 0.4823, 0.7666], ["C", "2i", 0.1297, 0.3329, 0.8715], ["C", "2i", 0.0695, 0.6514, 0.2389], ["C", "2i", 0.1628, 0.0775, 0.2116], ["C", "2i", 0.2538, 0.9153, 0.7613], ["C", "2i", 0.3046, 0.6679, 0.9176], ["C", "2i", 0.3124, 1.0443, 0.2638], ["C", "2i", 0.3641, 0.9022, 0.1105], ["C", "2i", 0.4202, 0.6295, 0.815], ["O", "2i", 0.0353, 0.8076, 0.5243], ["O", "2i", 0.3432, 0.6489, 0.4068], ["N", "2i", -0.0182, 0.7503, 0.133], ["N", "2i", 0.0187, 0.5097, 0.3013], ["N", "2i", 0.2017, 0.8472, 0.883], ["N", "2i", 0.196, 0.9882, 0.116], ["N", "2i", 0.3845, 0.7876, 0.717], ["N", "2i", 0.4387, 0.9342, 0.1975], ["H", "2i", 0.0289, 0.081, 0.5355], ["H", "2i", 0.035, 0.1588, 0.2371], ["H", "2i", 0.1707, 0.5805, 0.7342], ["H", "2i", 0.0636, 0.4117, 0.3846], ["H", "2i", 0.1463, 0.762, 0.4767], ["H", "2i", 0.2134, 0.2828, 0.9511], ["H", "2i", 0.1674, 0.6789, 0.2728], ["H", "2i", 0.2033, 0.054, 0.7039], ["H", "2i", 0.2868, 0.5792, 1.0121], ["H", "2i", 0.3588, 0.5219, 0.4509], ["H", "2i", 0.3384, 0.0849, 0.3421], ["H", "2i", 0.4342, 0.8189, 0.0453], ["H", "2i", 0.4371, 0.1284, 0.7786], ["H", "2i", 0.4385, 0.6741, 0.4268], ["H", "2i", 0.4521, 0.8031, 0.6273], ["H", "2i", 0.5193, 0.5068, 0.8009], ["Cl", "2i", 0.3534, 0.256, 0.5248]], "relaxed_in": "r²SCAN+rVV10", "starting_structure": "a measured one from the Crystallography Open Database"}, "values": {"r²SCAN_gap_without_the_coupling_eV": 4.67, "r²SCAN_gap_with_the_coupling_eV": 4.67, "valence_top_at": "zone-boundary point k = (0, 0.5, 0.5)", "conduction_bottom_at": "zone-boundary point k = (0, 0, 0.5)", "valence_spin_splitting_meV": 0, "valence_spin_splitting_coefficient_α_eV_Å": 0, "conduction_spin_splitting_meV": 0, "conduction_spin_splitting_coefficient_α_eV_Å": 0}, "ground_state": {"method": "r²SCAN+rVV10", "program": "dft", "energy_above_hull_meV_per_atom": 160, "magnetic_order": "none"}, "notes_on_the_results": {"notes": ["Without the coupling, neither edge is a threefold level that lies clear of the other bands, so no split-off energy is given.", "The remaining notes are on the crystal's structure and ground state.", "The crystal's relaxation moved far from the starting structure.", "Its volume ends 9% smaller and its cell's b ends 9% shorter than in the measured structure from which it began. The calculation leaves out thermal and zero-point expansion."]}, "run_times": {"this_property": ["r²SCAN single point, 2 runs (69 atoms): 15 s (18 k-points) and 42 s (75 k-points) on 16 vCPUs (Intel Xeon).", "r²SCAN single point with band energies, 2 runs (69 atoms, 18 k-points): 29 s (bands at 29 k-points) and 35 s (bands at 98 k-points) on 16 vCPUs (Intel Xeon).", "r²SCAN+SOC single point with band energies (69 atoms, 18 k-points, with a search for the band edges over many further k-points): 47 s on 16 vCPUs (Intel Xeon).", "Together these used 45 vCPU-minutes."]}}